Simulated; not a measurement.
{"formula": "Bi2CuRhO6", "space_group": "P2_1/c", "property": "relaxed structure and formation energy", "method": {"name": "r²SCAN", "program": "dft", "known_error": "On oxides and halides in our tests, it missed measured formation enthalpies by 0.07 eV per atom and volumes by 1% on average. Its competing phases and elements may have used any of our builds. Put on one zero, their energies agreed within 0.13 meV per atom in nine of ten, but about one magnetic run in fifty ended in another state."}, "notes": ["A learned potential took the relaxation's first steps, and DFT finished it. No distortion of lower symmetry was looked for, except any that an order of spins or orbitals brings, so the crystal may be unstable against one.", "The values with spin–orbit coupling rest on a further run, with no atom moved and the spins started along c. All the others leave it out. In our tests on four compounds of Pb, formation energies lay 0.12 eV per atom below measured enthalpies on average without the coupling, and 0.03 below with it.", "The hull is built from a list of measured and predicted phases of these elements, in the same method. Most of those were relaxed by a learned potential and then loosely by DFT, which in a few left the potential's cell as it was.", "In our tests the cohesive energies of 22 transition metals missed by 0.4 eV per atom on average, and a compound carries its elements' errors in proportion.", "Without spin–orbit coupling, which lowers free atoms of Tl, Pb, Bi and Po, the cohesive energy is too high.", "The states at the Fermi level are averaged over about 0.1 eV.", "A label such as O1 counts that element's sites, in the structure's order.", "Our list of phases has no other structure of this formula, so none was compared.", "r²SCAN binds monovalent Cu in oxides too weakly against divalent Cu and the metal, by about 0.1 eV for each Cu atom in our test against measurement. So it makes Cu₂O unstable against CuO and Cu, though the real one is stable.", "Without a U, r²SCAN can turn an insulating oxide or halide with moments into a metal.", "r²SCAN can give a metal moments that are too large, or that the real one lacks, and can choose the wrong order."], "caution": "Some of these results are doubtful; see the notes after them.", "values": {"formation_energy_eV_per_atom": -1.018, "energy_above_hull_meV_per_atom": 85, "cohesive_energy_eV_per_atom": 4.11, "band_gap_eV": 0.0, "states_at_fermi_level_per_eV_per_atom": 0.31, "unenhanced_sommerfeld_coefficient_mJ_per_K2_per_mol_of_atoms": 0.72, "density_g_per_cm3": 9.07, "volume_Å3_per_atom": 12.45, "magnetic_order": "antiferromagnetic", "kind_of_order_is_decided_in_this_method": true, "net_moment_μB_per_formula_unit": 0.0, "formation_energy_with_spin_orbit_eV_per_atom": -0.927, "band_gap_with_spin_orbit_eV": 0.0, "states_at_fermi_level_with_spin_orbit_per_eV_per_atom": 0.34, "dimensions_of_bonding": 3, "is_polar": false, "nearest_neighbours_Å": {"Cu–O": 1.95, "Rh–O": 1.99, "Bi–O": 2.27}, "neighbours": {"Bi": "6 O at 2.27 to 2.54 Å", "Cu": "6 O (2 at 1.95, 2 at 2.04 and 2 at 2.41 Å) [CuO₆ octahedron, uneven bonds, angles 80 to 100°]", "Rh": "6 O (2 at 1.99, 2 at 2.01 and 2 at 2.03 Å) [RhO₆ octahedron, angles 84 to 96°]", "O1": "1 Cu at 1.95 Å, 1 Rh at 2.03 Å (Cu–O–Rh 149°) and 2 Bi at 2.35 and 2.39 Å", "O2": "1 Rh at 2.01 Å, 1 Cu at 2.04 Å (Rh–O–Cu 142°) and 2 Bi at 2.36 and 2.54 Å", "O3": "1 Rh at 1.99 Å, 2 Bi at 2.27 and 2.29 Å and 1 Cu at 2.41 Å"}, "shortest_distances_of_other_pairs_Å": {"Bi–Cu": 3.08, "Bi–Rh": 3.26, "Bi–Bi": 3.8, "Cu–Rh": 3.84}, "lowest_mixture_of_other_formulas": [{"formula": "Bi2Rh2O7", "space_group": "Fd-3m", "share_of_atoms": 0.55, "formation_energy_eV_per_atom": -1.126, "structure_is_from": "the Materials Project"}, {"formula": "Bi2CuO4", "space_group": "P4/ncc", "share_of_atoms": 0.35, "formation_energy_eV_per_atom": -1.162, "structure_is_from": "the Materials Project"}, {"formula": "CuO", "space_group": "C2/c", "share_of_atoms": 0.1, "formation_energy_eV_per_atom": -0.771, "structure_is_from": "the Materials Project"}], "energy_above_that_mixture_meV_per_atom": 85}, "structure": {"cell": {"a": 5.378, "b": 5.468, "c": 10.022, "beta": 122.32}, "sites": [["Bi", "4e", 0.2132, 0.0538, 0.7217], ["Cu", "2a", 0, 0, 0], ["Rh", "2d", 0.5, 0, 0.5], ["O", "4e", 0.1574, 0.1905, 0.4801], ["O", "4e", 0.2215, 0.7141, 0.4306], ["O", "4e", 0.3748, 0.0495, 0.2752]], "relaxed_in": "r²SCAN", "before_relaxation": {"source": "a calculated one from the Alexandria database", "space_group": "P2_1/c", "cell": {"a": 5.262, "b": 5.477, "c": 10.43, "beta": 120.02}, "sites": [["Bi", "4e", 0.2135, 0.0502, 0.7453], ["Cu", "2a", 0, 0, 0], ["Rh", "2d", 0.5, 0, 0.5], ["O", "4e", 0.1387, 0.2194, 0.4347], ["O", "4e", 0.2045, 0.72, 0.4248], ["O", "4e", 0.405, 0.0531, 0.2873]]}}, "notes_on_the_results": {"notes": ["The crystal's relaxation moved far from the starting structure.", "Through its 6 O, Bi shares a face with 1 Cu, edges with 1 Bi and 2 Rh, and corners with 4 Bi (Bi–O–Bi 102 to 119°), 3 Cu and 2 Rh. Through its 6 O, Cu shares faces with 2 Bi, and corners with 6 Bi and 6 Rh. Through its 6 O, Rh shares edges with 4 Bi, and corners with 4 Bi and 6 Cu.", "The formation energy is relative to rhombohedral Bi, fcc Cu, fcc Rh and O₂ molecules."]}, "run_times": {"relaxation_and_ground_state": ["The learned potential PET-MAD, first guess at the structure, which DFT may not use (20 atoms): 14 s on 4 vCPUs (AMD EPYC).", "r²SCAN single point (20 atoms, 36 k-points, spin-polarised): 29 s on 4 vCPUs (Intel Xeon).", "r²SCAN single point, 39 runs: from 16 s (20 atoms, 96 k-points, spin-polarised, light settings) to 3.1 min (40 atoms, 192 k-points, spin-polarised) on 16 vCPUs (Intel Xeon), summing to 32 min.", "r²SCAN relaxation, 4 runs (spin-polarised): from 54 s (20 atoms, 150 k-points, 8 steps) to 6.1 min (40 atoms, 192 k-points, 11 steps) on 16 vCPUs (Intel Xeon), summing to 12 min.", "r²SCAN single point with band energies (40 atoms, 192 k-points, bands at 244 k-points, spin-polarised): 7.5 min on 16 vCPUs (Intel Xeon).", "r²SCAN single point with density of states (40 atoms, 48 k-points, 384-point k-mesh for the density of states, spin-polarised): 5.8 min on 16 vCPUs (Intel Xeon).", "r²SCAN+SOC single point with density of states (40 atoms, 48 k-points, 384-point k-mesh for the density of states): 1.8 h on 16 vCPUs (Intel Xeon).", "Together these used 45 vCPU-hours."]}}